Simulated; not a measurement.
{"material": "amorphous Ta₀.₈Si₀.₂O₂.₀₆N₀.₂₃ on Si₃Ge", "family": "amorphous insulators on silicon, germanium and other cubic channels", "design": {"channel": "Si3Ge", "host": "Ta", "guest": "Si", "share": 0.2, "nitrogen": 0.1}, "what": "one cell of amorphous Ta₀.₈Si₀.₂O₂.₀₆N₀.₂₃", "formula": "Ta25N7O64Si6", "method": "Quenched from the melt with the learned potential PET-MAD, which also gave the vibrations, and relaxed with its cell in r²SCAN (our DFT code). The gap with vibrations is from one snapshot, so its difference from the gap at rest is noisy. A gap is at Γ. It passes over one filled level for every 20 anions, and up to as many empty ones that are spread over fewer than ten atoms. The optical permittivity is from r²SCAN in VASP.", "check_against_measurements": {"summary": "This method failed its check, against internal photoemission from one group on 12 channels and photoemission from seven groups on silicon. Between channels, a change in the insulator's conduction edge over the channel's valence edge was 0.68 eV off (root mean square), where 0.5 was allowed and predicting no change gives 0.70. A change of insulator was 0.69 eV off for electrons, against 0.64, and 0.87 for holes, against 0.92. Without silica, both were about twice as far off as predicting no change. Against internal photoemission, the conduction edges of insulators other than silica lay 0.5 eV too low on silicon, on average, and 0.5 eV too high on germanium. Barriers for holes were 0.7 eV too high on average, and Al₂O₃'s and HfO₂'s on silicon 0.9 to 2.3 eV too high. Nine of the alloy channels weren't compared, SiGe among them. The channel's gap, which the barrier for electrons subtracts, is unchecked, as are the density, the permittivity and the bonds.", "properties": {}}, "caveats": ["By our own rule, a cell is partly crystallised if its cations' strongest Bragg peak is over half a perfect crystal's. Glassy ones have 0.15 to 0.4 of it, and some lie between.", "The hybrid's gaps of these glasses can miss those of real films by about 2 eV either way. Silica's is 9.9 eV against a measured 8.9 (Afanas'ev and Stesmans, 2000)."], "quench_ps": 13.8, "partly_crystallised": false, "density_g_cm3": 6.547, "optical_permittivity_zz": 4.009, "gap_ev": {"r2scan": 3.545, "hse06": 4.466, "dielectric_dependent_pbe0": 5.223, "dielectric_dependent_pbe0_with_vibrations": 4.957}, "cations": {"Si": {"anions_around": 4.0, "median_bond_angstrom": 1.63}, "Ta": {"anions_around": 5.6, "median_bond_angstrom": 1.951}}, "largest_force_left_ev_angstrom": 0.055, "structure_from_learned_potential": {"lattice_angstrom": [[11.451, 0.0, 0.0], [0.0, 11.451, 0.0], [0.0, 0.0, 11.451]], "sites_fractional": [["O", 0.1931, 0.3502, 0.0281], ["Ta", 0.6956, 0.0422, 0.3348], ["Ta", 0.2724, 0.4792, 0.5974], ["Ta", 0.7949, 0.2116, 0.147], ["O", 0.071, 0.2468, 0.8752], ["O", 0.5935, 0.2624, 0.8567], ["O", 0.9959, 0.2098, 0.5224], ["Ta", 0.1935, 0.1128, 0.2212], ["Si", 0.8968, 0.897, 0.9258], ["O", 0.0702, 0.9509, 0.0792], ["O", 0.9588, 0.751, 0.6377], ["O", 0.4381, 0.1345, 0.5999], ["Ta", 0.3534, 0.8448, 0.1681], ["Ta", 0.26, 0.6005, 0.3001], ["O", 0.4315, 0.7107, 0.864], ["O", 0.2631, 0.5299, 0.9053], ["O", 0.8378, 0.9193, 0.0559], ["O", 0.1613, 0.8326, 0.5931], ["Ta", 0.1357, 0.9645, 0.6878], ["O", 0.3052, 0.5282, 0.4418], ["Ta", 0.3385, 0.0684, 0.9099], ["Si", 0.7472, 0.6031, 0.1161], ["O", 0.854, 0.3514, 0.2169], ["O", 0.4447, 0.352, 0.0241], ["N", 0.3164, 0.202, 0.8152], ["O", 0.2252, 0.1141, 0.0384], ["O", 0.209, 0.0875, 0.6172], ["O", 0.6233, 0.5381, 0.1548], ["O", 0.1885, 0.3952, 0.7292], ["Ta", 0.16, 0.8381, 0.9734], ["N", 0.8357, 0.6069, 0.2348], ["O", 0.1554, 0.703, 0.3733], ["Ta", 0.5263, 0.8364, 0.799], ["N", 0.3964, 0.6941, 0.2602], ["O", 0.5127, 0.8711, 0.1576], ["O", 0.2109, 0.7557, 0.1134], ["O", 0.9997, 0.7986, 0.9342], ["Ta", 0.9646, 0.9679, 0.2175], ["O", 0.82, 0.8568, 0.813], ["O", 0.3918, 0.3703, 0.6267], ["N", 0.1683, 0.9852, 0.858], ["O", 0.1982, 0.4942, 0.194], ["Ta", 0.658, 0.3508, 0.4702], ["O", 0.0511, 0.1558, 0.1445], ["O", 0.7229, 0.8801, 0.298], ["O", 0.319, 0.235, 0.2121], ["Si", 0.0926, 0.285, 0.4486], ["O", 0.9376, 0.6392, 0.4297], ["O", 0.9998, 0.4906, 0.8932], ["Si", 0.3117, 0.6418, 0.8313], ["O", 0.0379, 0.4026, 0.3911], ["N", 0.6066, 0.8975, 0.9314], ["Ta", 0.1414, 0.4073, 0.8836], ["O", 0.5621, 0.9916, 0.4288], ["O", 0.6515, 0.266, 0.0768], ["O", 0.6609, 0.0569, 0.1668], ["O", 0.7998, 0.5404, 0.9994], ["O", 0.2015, 0.3182, 0.5338], ["O", 0.7691, 0.7648, 0.5253], ["Ta", 0.5307, 0.5768, 0.2851], ["O", 0.9304, 0.8322, 0.2985], ["O", 0.3037, 0.9793, 0.2426], ["O", 0.7935, 0.037, 0.4858], ["O", 0.4382, 0.8441, 0.621], ["O", 0.8847, 0.1902, 0.0203], ["Ta", 0.7099, 0.287, 0.7429], ["Ta", 0.5075, 0.9811, 0.5834], ["Ta", 0.32, 0.373, 0.1324], ["Ta", 0.6604, 0.8941, 0.0823], ["O", 0.6399, 0.6778, 0.3509], ["O", 0.5493, 0.4591, 0.4037], ["Si", 0.5404, 0.2506, 0.9906], ["O", 0.4138, 0.9698, 0.7994], ["O", 0.1523, 0.2067, 0.3498], ["Ta", 0.0555, 0.1183, 0.974], ["O", 0.6601, 0.2149, 0.3691], ["Ta", 0.7992, 0.7369, 0.3626], ["O", 0.835, 0.606, 0.7742], ["O", 0.4062, 0.4688, 0.2356], ["Ta", 0.8743, 0.1221, 0.5934], ["O", 0.6238, 0.9625, 0.6881], ["O", 0.2094, 0.739, 0.8493], ["Ta", 0.8957, 0.4727, 0.3275], ["N", 0.7835, 0.4477, 0.4369], ["O", 0.6355, 0.7306, 0.7272], ["O", 0.1186, 0.5654, 0.585], ["O", 0.8002, 0.1463, 0.7461], ["O", 0.3251, 0.599, 0.6963], ["O", 0.7753, 0.2595, 0.5742], ["Ta", 0.3121, 0.224, 0.6555], ["O", 0.9472, 0.0235, 0.8916], ["O", 0.6143, 0.3713, 0.6353], ["O", 0.7045, 0.7333, 0.0851], ["Ta", 0.0666, 0.701, 0.5233], ["Ta", 0.798, 0.7453, 0.6939], ["Si", 0.86, 0.5117, 0.8755], ["N", 0.8553, 0.0909, 0.2602], ["O", 0.4711, 0.127, 0.9972], ["O", 0.9829, 0.0056, 0.6558], ["O", 0.094, 0.999, 0.3079], ["O", 0.8066, 0.3907, 0.8204], ["O", 0.326, 0.9048, 0.0109]]}, "structure_after_r2scan": {"lattice_angstrom": [[11.799, 0.095, 0.018], [0.095, 11.35, -0.015], [0.018, -0.015, 11.012]], "sites_fractional": [["O", 0.1936, 0.3348, 0.0289], ["Ta", 0.6965, 0.0461, 0.3366], ["Ta", 0.2724, 0.4832, 0.5807], ["Ta", 0.7958, 0.213, 0.1419], ["O", 0.0754, 0.2415, 0.8665], ["O", 0.5889, 0.2475, 0.8519], ["O", 0.9866, 0.2197, 0.5275], ["Ta", 0.1964, 0.1184, 0.2254], ["Si", 0.9085, 0.8887, 0.9332], ["O", 0.0752, 0.9398, 0.089], ["O", 0.9582, 0.7582, 0.6396], ["O", 0.4222, 0.1274, 0.5864], ["Ta", 0.3701, 0.8574, 0.1804], ["Ta", 0.2563, 0.6245, 0.2713], ["O", 0.4349, 0.6974, 0.871], ["O", 0.2692, 0.5194, 0.9207], ["O", 0.8456, 0.9107, 0.0647], ["O", 0.1583, 0.8332, 0.5864], ["Ta", 0.1324, 0.9661, 0.682], ["O", 0.2997, 0.5437, 0.4269], ["Ta", 0.3454, 0.0631, 0.9112], ["Si", 0.7394, 0.6034, 0.1138], ["O", 0.85, 0.3564, 0.2138], ["O", 0.445, 0.3476, 0.0208], ["N", 0.3213, 0.1952, 0.813], ["O", 0.2269, 0.1079, 0.0423], ["O", 0.1986, 0.0941, 0.611], ["O", 0.6211, 0.5407, 0.1571], ["O", 0.2042, 0.3901, 0.7326], ["Ta", 0.1666, 0.8354, 0.9783], ["N", 0.8299, 0.615, 0.233], ["O", 0.1449, 0.7046, 0.3643], ["Ta", 0.524, 0.822, 0.7991], ["N", 0.4032, 0.7159, 0.2803], ["O", 0.521, 0.8873, 0.1597], ["O", 0.2304, 0.7488, 0.1313], ["O", 0.012, 0.7913, 0.9352], ["Ta", 0.9691, 0.9713, 0.2295], ["O", 0.8235, 0.8498, 0.8257], ["O", 0.3866, 0.3648, 0.5995], ["N", 0.1711, 0.9783, 0.86], ["O", 0.1945, 0.496, 0.1892], ["Ta", 0.6488, 0.3549, 0.4704], ["O", 0.0514, 0.1495, 0.1443], ["O", 0.7255, 0.88, 0.2857], ["O", 0.3157, 0.2479, 0.2198], ["Si", 0.0799, 0.2945, 0.4511], ["O", 0.9303, 0.634, 0.4319], ["O", 0.9993, 0.4808, 0.8939], ["Si", 0.3173, 0.629, 0.8392], ["O", 0.0233, 0.4121, 0.3953], ["N", 0.6052, 0.9013, 0.9261], ["Ta", 0.1424, 0.4019, 0.8844], ["O", 0.5666, 0.9902, 0.4258], ["O", 0.6515, 0.2668, 0.0738], ["O", 0.6735, 0.0624, 0.16], ["O", 0.8001, 0.5359, 0.9999], ["O", 0.1892, 0.3285, 0.532], ["O", 0.7664, 0.7669, 0.5306], ["Ta", 0.5267, 0.5868, 0.2899], ["O", 0.9318, 0.8432, 0.327], ["O", 0.3096, 0.9916, 0.2569], ["O", 0.7934, 0.0297, 0.4841], ["O", 0.4573, 0.8269, 0.6216], ["O", 0.8883, 0.1926, 0.0143], ["Ta", 0.7079, 0.2811, 0.7454], ["Ta", 0.5039, 0.9772, 0.5839], ["Ta", 0.3185, 0.3809, 0.1261], ["Ta", 0.667, 0.8973, 0.0781], ["O", 0.6388, 0.6818, 0.3539], ["O", 0.5358, 0.4597, 0.4016], ["Si", 0.5397, 0.2449, 0.9922], ["O", 0.4149, 0.9637, 0.7916], ["O", 0.1393, 0.2197, 0.3459], ["Ta", 0.0607, 0.114, 0.9716], ["O", 0.6574, 0.2159, 0.363], ["Ta", 0.7948, 0.7422, 0.3625], ["O", 0.8425, 0.5945, 0.7677], ["O", 0.3983, 0.5056, 0.2056], ["Ta", 0.8725, 0.1208, 0.5924], ["O", 0.6205, 0.975, 0.6855], ["O", 0.2171, 0.7279, 0.8577], ["Ta", 0.8849, 0.4772, 0.3302], ["N", 0.7684, 0.4524, 0.4383], ["O", 0.6453, 0.728, 0.7384], ["O", 0.1196, 0.5692, 0.5852], ["O", 0.8063, 0.1427, 0.75], ["O", 0.3279, 0.5898, 0.6976], ["O", 0.7595, 0.2488, 0.5706], ["Ta", 0.3053, 0.2253, 0.6478], ["O", 0.9549, 0.0158, 0.8942], ["O", 0.6148, 0.3781, 0.6412], ["O", 0.698, 0.7321, 0.072], ["Ta", 0.0598, 0.7012, 0.517], ["Ta", 0.804, 0.7407, 0.6996], ["Si", 0.8633, 0.5012, 0.8757], ["N", 0.8572, 0.0947, 0.2617], ["O", 0.4711, 0.121, 0.0035], ["O", 0.9829, 0.0053, 0.6512], ["O", 0.0978, 0.0059, 0.3175], ["O", 0.8054, 0.3817, 0.8242], ["O", 0.3284, 0.8986, 0.0134]]}, "run_times": ["r²SCAN and HSE06 on the channel's crystal in our DFT code (8 atoms): 120 s on 16 vCPUs (Intel Xeon).", "melt, quench and vibrations of the glass with PET-MAD, 6 runs (102 atoms): 837 to 2,651 s each on 4 vCPUs (AMD EPYC, Intel Xeon).", "r²SCAN relaxation of the glass in our DFT code, 6 runs (102 atoms): 192 to 663 s each on 16 vCPUs (AMD EPYC, Intel Xeon).", "levels of the glass in our DFT code, once with HSE06 and twice with dielectric-dependent PBE0, 6 runs (102 atoms): 224 to 734 s each on 16 vCPUs (AMD EPYC, Intel Xeon).", "melt and quench of the insulator on the channel with PET-MAD, 10 runs (218 atoms): 1,091 to 1,811 s each on 16 vCPUs (AMD EPYC).", "r²SCAN relaxation of the stack in our DFT code, 10 runs (218 atoms): 218 to 512 s each on 16 vCPUs (AMD EPYC, Intel Xeon)."]}